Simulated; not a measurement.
{"formula": "Cs4PbBr6", "space_group": "R-3c", "property": "relaxed structure and ground state", "method": {"name": "PBEsol", "program": "VASP 6.6.1", "in_general": "The crystal is relaxed with density functional theory in VASP, a plane-wave PAW code, using PBEsol, a GGA functional, with spin. DFT starts from a learned potential's guess (PET-MAD or PET-OMat) where that lies near the starting structure, and from the starting structure too where the guess goes far. A few collinear magnetic orders are tried wherever a moment survives, and the relaxation keeps the starting symmetry unless such an order lowers it. All this is at 0 K, for perfectly ordered crystals, without zero-point energy, spin–orbit coupling, a Hubbard U or long-range dispersion forces. VASP gives the energies, forces and stresses, and our own optimiser moves the atoms and the cell, with the stress corrected for the finite cutoff.", "caveats": ["Spin–orbit coupling, which is left out, may narrow this gap. In our tests on 186 insulators with lead, pooled over methods from PBE and r²SCAN to hybrids and G₀W₀, it took 0.3 eV off the gap in the median, and up to 1.4."]}, "values": {"volume_Å3_per_atom": 41.58, "density_g_per_cm3": 4.42, "formation_energy_eV_per_atom": -1.584, "band_gap_eV": 3.78, "least_direct_gap_eV": 3.78, "magnetic_order": "none"}, "structure": {"cell": {"a": 13.597, "c": 17.142}, "sites": [["Cs", "6a", 0, 0, 0.25], ["Cs", "18e", 0.377, 0, 0.25], ["Pb", "6b", 0, 0, 0], ["Br", "36f", 0.0291, 0.1935, 0.3981]], "relaxed_in": "PBEsol", "starting_structure": "a measured one from the Crystallography Open Database", "before_relaxation": {"space_group": "R-3c", "cell": {"a": 13.722, "c": 17.299}, "sites": [["Cs", "6a", 0, 0, 0.25], ["Cs", "18e", 0.3751, 0, 0.25], ["Pb", "6b", 0, 0, 0], ["Br", "36f", 0.029, 0.1926, 0.3985]]}}, "measured": ["Measured at an unlisted temperature: a = 13.722 Å and c = 17.299 Å (Chemistry of Materials, 2017; COD 4002857). The relaxed volume is 2.7% smaller. In the measured cell, the relaxed fractional coordinates put every atom within 0.03 Å of its measured place."], "notes_on_the_results": {"notes": ["Relaxed Cs₄PbBr₆: space group R-3c, 22 atoms in the primitive cell, 41.58 Å³ per atom, 4.42 g/cm³", "Neighbours: Cs1 has 6 Br at 3.53 Å [distorted CsBr₆ trigonal prism]. Cs2 has 8 Br at 3.66 to 3.77 Å. Pb has 6 Br at 3.01 Å [PbBr₆ octahedron]. Br has 1 Pb at 3.01 Å and 5 Cs at 3.53 to 3.77 Å.", "Formation energy: −1.584 eV per atom, from bcc Cs (space group Im-3m), fcc Pb (space group Fm-3m) and solid Br₂ (space group Cmce).", "Magnetism: no moments survive from a start with parallel spins.", "Band gap (PBEsol): 3.78 eV, direct, at Γ. Spin–orbit coupling, which is left out, may narrow this gap. In our tests on 186 insulators with lead, pooled over methods from PBE and r²SCAN to hybrids and G₀W₀, it took 0.3 eV off the gap in the median, and up to 1.4."]}, "run_times": {"this_calculation": ["The learned potential PET-MAD, first guess at the structure, which DFT may not use (22 atoms): 13 s on 4 vCPUs (AMD EPYC).", "VASP, PBEsol single point (22 atoms, 2×2×2 k-mesh, spin-polarised, light settings): 80 s on 32 vCPUs (Intel Xeon).", "The learned potential PET-OMat, finite-difference Hessian to precondition DFT's relaxation, 2 runs (22 atoms): 12 s each on 4 vCPUs (AMD EPYC).", "VASP, PBEsol relaxation, 2 runs (22 atoms): 2.8 min (3×3×3 k-mesh, 3 steps) and 2.8 min (2×2×2 k-mesh, 4 steps) on 32 vCPUs.", "VASP, PBEsol single point with band energies (22 atoms, 3×3×3 k-mesh, bands at 30 k-points): 4.2 min on 32 vCPUs (AMD EPYC).", "Together these used 6.0 vCPU-hours."]}}